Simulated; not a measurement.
{"formula": "DyMo6Se8", "space_group": "R-3", "property": "electric field gradients and quadrupole couplings", "method": {"name": "r²SCAN", "program": "our DFT code", "known_error": "In our tests on 74 crystals, 83 quadrupole couplings of various elements lay typically 10% from the measured ones, and within 25% four times in five, though small ones can be far off."}, "notes": ["The gradients are for atoms at rest. Vzz is the tensor's principal value of largest size. A coupling is the size of eQVzz/h, for the isotope's tabulated quadrupole moment Q (Stone, IAEA, INDC(NDS)-0833, 2021). A site's number counts its element's sites in the structure's order.", "In our tests on five metals of lanthanides with 4f in the core, each relaxed in both codes, our DFT code's and VASP's gradients at atoms other than the lanthanide and Pt differed by up to a quarter, and small ones and their asymmetries by more.", "Any hyperfine field from the 4f moments of Dy is left out.", "The remaining notes are on the crystal's structure and ground state.", "Dy is calculated as trivalent, with its 4f electrons held in the core, so their moment and levels are left out. Its PAW file is pslibrary's, regenerated with an added f projector that was set by agreement with VASP."], "caution": "Some of these results are doubtful; see the notes after them.", "structure": {"cell": {"a": 9.503, "c": 11.818}, "sites": [["Dy", "3a", 0, 0, 0], ["Mo", "18f", 0.0175, 0.1695, 0.4063], ["Se", "6c", 0, 0, 0.2369], ["Se", "18f", 0.0057, 0.6267, 0.7485]], "relaxed_in": "r²SCAN", "starting_structure": "a calculated one from the Materials Project"}, "values": {"sites": {"Dy": {"Vzz_1e21_V_per_m2": null}, "Mo": {"Vzz_1e21_V_per_m2": -3.19, "asymmetry": 0.99, "isotope": "95Mo", "quadrupole_coupling_size_MHz": 1.7, "highest_NQR_line_MHz": 0.45}, "Se1": {"Vzz_1e21_V_per_m2": 3.92, "asymmetry": 0.0}, "Se2": {"Vzz_1e21_V_per_m2": -9.33, "asymmetry": 0.27}}}, "ground_state": {"method": "r²SCAN", "program": "our DFT code", "energy_above_hull_meV_per_atom": 14, "magnetic_order_without_4f_moments": "none"}, "notes_on_the_results": {"notes": ["In 10²¹ V/m², Vzz comes out as −16.9 (asymmetry 0.00) at Dy. That isn't given as a value, since the 4f electrons are frozen as a round shell, which leaves out their own gradient.", "By Löwdin's projections, Mo's d orbitals hold 5.24 electrons, and dxy + dx²−y² − (dxz + dyz)/2 − dz² is −0.04, with z along the axis of Vzz. These counts move charge from anions to cations, so they compare only between sites with like neighbours, and to about 0.03 electron. A positive imbalance makes Vzz more positive, but uneven p orbitals, which aren't counted, often outweigh it.", "At Se1 and Se2, a coarser mesh of k-points may change the gradient by up to a quarter, or by 0.04 × 10²¹ V/m² where it is small.", "Where the asymmetry is near 1, Vzz's sign and axis say little.", "The remaining notes are on the crystal's structure and ground state.", "The ground state's Fermi level lies about 0.2 eV below a gap of about 1.0 eV, with 1 hole between them for every 15 atoms."]}, "run_times": {"this_property": ["Our DFT code, r²SCAN single point with electric field gradients, 2 runs (15 atoms): 16 s (320 k-points) and 33 s (686 k-points) on 16 vCPUs (AMD EPYC).", "Our DFT code, r²SCAN single point (15 atoms, 320 k-points): 23 s on 16 vCPUs (AMD EPYC).", "Together these used 19 vCPU-minutes."]}}